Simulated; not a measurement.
{"formula": "Mg7Zr", "space_group": "I4/mmm", "property": "electric field gradients and quadrupole couplings", "method": {"name": "r²SCAN", "program": "dft", "known_error": "In our tests on 74 crystals, none a known magnet or with a U, 83 quadrupole couplings lay typically 10% from the measured ones, but small ones can be far off, and in four salts with nearly degenerate d orbitals Fe's Mössbauer splittings were mostly 1.6 to 3 times too large."}, "notes": ["The gradients are for atoms at rest. Vzz is the tensor's principal value of largest size. A coupling is the size of eQVzz/h, for the isotope's tabulated quadrupole moment Q (Stone, IAEA, INDC(NDS)-0833, 2021). A site's number counts its element's sites in the structure's order.", "The gradients are those of the magnetic state, whose order, uneven filling of the orbitals or slight distortion can give a site a gradient or an asymmetry that the structure's symmetry forbids. Where it makes a site's atoms differ, the largest is given. An NQR line leaves out the hyperfine field of that order, which would split it."], "caution": "Some of these results are doubtful; see the notes after them.", "values": {"sites": {"Mg1": {"Vzz_1e21_V_per_m2": 1.55, "asymmetry": 0.02, "Vzz_axis": "along c", "isotope": "25Mg", "quadrupole_coupling_size_MHz": 7.46, "highest_NQR_line_MHz": 2.24}, "Mg2": {"Vzz_1e21_V_per_m2": 0.03}, "Mg3": {"Vzz_1e21_V_per_m2": 0.64, "asymmetry": 0.76, "Vzz_axis": "at right angles to c", "isotope": "25Mg", "quadrupole_coupling_size_MHz": 3.07, "highest_NQR_line_MHz": 0.845}, "Zr": {"Vzz_1e21_V_per_m2": null}}}, "structure": {"cell": {"a": 4.528, "c": 17.384}, "sites": [["Mg", "2a", 0, 0, 0], ["Mg", "4e", 0, 0, 0.2562], ["Mg", "8g", 0, 0.5, 0.1239], ["Zr", "2b", 0, 0, 0.5]], "relaxed_in": "r²SCAN", "starting_structure": "a calculated one from the Alexandria database"}, "ground_state": {"method": "r²SCAN", "program": "dft", "energy_above_hull_meV_per_atom": 17, "magnetic_order": "antiferromagnetic"}, "notes_on_the_results": {"notes": ["In 10²¹ V/m², Vzz comes out as −0.42 (asymmetry 0.78) at Zr. That isn't given as a value, since it changes much with the k-points.", "At Mg2 the asymmetry comes out as 0.49, with Vzz at right angles to c, and 25Mg's coupling and highest NQR line as 0.123 and 0.035 MHz. Only Vzz is given as a value, and it shows only that the gradient is near zero, since in a metal so small a one may be mostly the k-mesh's noise.", "The remaining notes are on the crystal's structure and ground state.", "Learned potentials relaxed some other structures of this formula and put them higher, and DFT didn't calculate them, so one may still be lower.", "Only some starts reach its moments, and DFT often gives such a metal moments that the real one lacks, so this one's may not be real."]}, "run_times": {"this_property": ["r²SCAN single point with electric field gradients, 2 runs (16 atoms, spin-polarised): 51 s (288 k-points) and 53 s (525 k-points) on 16 vCPUs (AMD EPYC)."]}}